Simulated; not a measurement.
{"property": "core-level binding energies and their shifts (XPS)", "surface": "dried amorphous SiO₂, with strained, exposed Si and 1.4 free OH per nm²", "species": "CF2 (difluorocarbene), after a reaction on the surface. Its C is bonded to 1 O and 1 Si of the surface. It has gone into one of the slab's bonds. Within the slab 1 Si–O bond opened.", "series": ["Core levels of the products of the adsorption of CF2 on amorphous SiO₂, changing how the surface is ended"], "slab": "The slab was cut from a glass that the learned potential PET-MAD-S 1.6 quenched from the melt, and that r²SCAN+rVV10 relaxed to zero stress. Its lower part is held, and the cut bonds there are capped with H or OH. That potential chose which silanols to condense, and annealed the top, and r²SCAN+rVV10 then chose among several forms. Here its cell has 58 O, 29 Si, 8 H, C and 2 F in all, on 1.45 nm², which makes 0.69 of the added species per nm². This is one patch of 1.5 nm² of one glass, whose sites differ from each other and from other patches'. It has strained small rings, and hollows about 5 Å deep. Its two silanols are a vicinal pair, with no hydrogen bond. One top Si is strongly flattened, and may be unusually reactive. The clean face is metastable, as a rearranged form of a slab of 95 atoms lies about 2.4 eV lower in r²SCAN+rVV10.", "definition": "A binding energy is the energy that takes one electron out of that atom's core shell, with the other electrons relaxed and the nuclei held, as in the main line of an X-ray photoelectron spectrum (XPS). It counts from the clean face's vacuum level, with the substrate's own lines held where they are on the clean face, as spectra are aligned in practice. A measured spectrum counts from the sample's Fermi level, and so lies several eV lower, so it's the distances between the lines here, the substrate's included, that compare with one. A shift is this line less the other, so that a positive one is a higher binding energy. Its initial-state part is the change in the depth of the shell's Kohn–Sham level without a hole, and its final-state part is the rest, which is negative where the hole is better screened. Satellites, multiplets and vibrations are left out.", "method": "Plane-wave PAW DFT in VASP 6.6.1, in r²SCAN, HSE06 and PBEsol, all on that one structure, with a cutoff of 450 eV, real-space projectors, Gaussian smearing of 0.05 eV, the Γ point, and the Coulomb kernel cut off across the vacuum. The PAW files are O, Si_GW, H, C and F. Each energy is the difference of two self-consistent total energies, with and without the hole (ΔSCF). The hole is spherical and has no spin, and the rest of the core is frozen. The runs have no spin. The electron leaves the slab. Our own classical correction turns the thin slab, with a hole in every cell, into a thick solid with one hole. It treats the hole as a charge in a layered dielectric (after Komsa and Pasquarello, Phys. Rev. Lett. 110, 095505, 2013), whose permittivity is the slab's own answer to a field in r²SCAN. With a hole the bands' fillings are held, with few or no empty bands, so VASP's warnings of too few bands and of their order are expected. The energy is minimised until a step gains under 3 meV, or for at most 16 steps (twice, if those still gain over 30), in PBEsol from the ground state's orbitals, and then in each other functional from the last one's. That aims at the state which grows out of the ground state, though where the hole pulls an empty level down, electrons can drift into it. Charges are Bader's, from critic2, and count the hole's own. They're only a rough guide to a shift, since a hole makes its atom's basin swell, and the border between two atoms of one element moves easily. So a species' gain of Bader electrons overstates what the hole draws from the slab, most of all where its atom is bonded to the surface. A bond here is a distance within about 0.4 Å of the sum of two covalent radii.", "scale": "The calculation gives only differences, so each functional is made to match one measured line of each element, which no shift depends on: C 1s at 290.84 eV in CH4 gas (as given by Wang and Chong, 2025); F 1s at 694.31 eV in HF gas (as given by Beach, 1985); O 1s at 539.9 eV in H2O gas (as given by Ozaki et al., 2016); Si 2p3/2 at 107.1 eV in SiH4 gas (our estimate from the 107.3 eV that Ozaki et al., 2016 give for Si 2p, which we take for the doublet's centre).", "known_errors": "Our lab check was on OH, water and small molecules on oxides, half of them on TiO₂. r²SCAN missed 14 measured shifts between two lines of one element in one sample by 0.30 eV on average, or 11% of their mean size (HSE06 by 0.31 eV and PBEsol by 0.29 eV), and by 1.1 at most, and had the right sign in 14 of the 14 of 0.2 eV or more. It missed 4 distances between lines of unlike elements by 0.34 eV on average, or 0.16% (HSE06 by 0.26 eV and PBEsol by 0.53 eV), and by 0.5 at most. That met our own marks. It had no case like this one, with such a species on this sort of substrate, so these values' errors may be larger. On the molecules by which we chose the PAW files, r²SCAN's shifts differed on average from those of all-electron PySCF, whose whole core relaxes, by 0.05 eV for C (1%; 10 molecules; 0.03 eV in the final-state part alone), 0.03 eV for F (3%; 8 molecules; 0.01 eV in the final-state part alone), 0.03 eV for O (2%; 8 molecules; 0.05 eV in the final-state part alone) and 0.18 eV for Si (7%; 6 molecules; 0.11 eV in the final-state part alone). In tests on a few insulators and semiconductors, a line moved by 0.03 eV on average and 0.16 at most with the holes twice as far apart, at the same coverage (21 holes, in PBEsol); by 0.03 eV on average and 0.10 at most with a thicker slab (9 holes, in PBEsol); by 0.01 eV on average and 0.08 at most with a finer k-mesh (15 holes, in PBEsol); by 0.03 eV on average and 0.13 at most with a cutoff of 600 eV and exact projectors (9 holes, in r²SCAN). Between our thin slabs of one compound, the distance of the substrate's own lines from each other varies by up to about 0.4 eV (0.7 in SrTiO₃). No shift of a surface species from a free molecule was checked against measurements, and such a one also has the error of the face's vacuum level. The lines are for this coverage, and include the field of the species in the other cells. In three PBEsol tests outside metals, a quarter of the coverage moved a line by 0.14 to 0.37 eV, or 14 to 27% of the species' change to the vacuum level. A line also depends on its structure: bonds 0.02 Å shorter moved one molecule's Hf 4f by 0.22 eV.", "substrate": {"about": "Its own lines are of a hole on one atom near the clean slab's middle, which is only 5 Å under its outermost atoms, moved by their initial-state shifts to the mean of that element's atoms there.", "binding_energy_eV": {"Si 2p3/2": {"r²SCAN": 108.81, "HSE06": 108.85, "PBEsol": 108.57}, "O 1s": {"r²SCAN": 538.17, "HSE06": 538.16, "PBEsol": 538.18}}, "standard_deviation_of_those_atoms'_levels_in_r²SCAN_eV": {"Si": 0.18, "O": 0.16}, "electronic_permittivity_in_the_slab's_middle_in_r²SCAN": 2.3, "change_of_the_vacuum_level_from_the_clean_face's_in_r²SCAN_eV": 0.07}, "lines": [{"line": "C 1s", "atom": "C1", "which_is": "C in CF2, bonded to 2 F, and to O and Si of the surface", "atoms_like_it_with_itself": 1, "bond_lengths_ang": {"F": [1.36, 1.37], "surface O": [1.37], "surface Si": [1.93]}, "height_over_the_clean_face's_outermost_heavy_atom_ang": -0.7, "binding_energy_eV": {"r²SCAN": 296.48, "HSE06": 296.73, "PBEsol": 296.36}, "shifts": [{"from": "free CF2's C bonded to 2 F", "eV": {"r²SCAN": -1.71, "HSE06": -1.84, "PBEsol": -1.75}, "initial-state_part_in_r²SCAN_eV": 0.77, "final-state_part_in_r²SCAN_eV": -2.48}], "in_r²SCAN": {"bader_charge_without_and_with_the_hole_e": [1.23, 0.57], "species'_gain_of_bader_electrons_with_the_hole": 0.81, "correction_for_the_hole's_images_already_included_eV": 2.2}}, {"line": "F 1s", "atom": "F2", "which_is": "F in CF2, bonded to C", "atoms_like_it_with_itself": 2, "bond_lengths_ang": {"C": [1.36]}, "height_over_the_clean_face's_outermost_heavy_atom_ang": 0.3, "binding_energy_eV": {"r²SCAN": 692.81, "HSE06": 692.84, "PBEsol": 692.81}, "shifts": [{"from": "free CF2's F bonded to C", "eV": {"r²SCAN": -2.68, "HSE06": -2.63, "PBEsol": -2.72}, "initial-state_part_in_r²SCAN_eV": -1.41, "final-state_part_in_r²SCAN_eV": -1.27}], "in_r²SCAN": {"bader_charge_without_and_with_the_hole_e": [-0.67, 0.06], "species'_gain_of_bader_electrons_with_the_hole": 0.27, "correction_for_the_hole's_images_already_included_eV": 2.27}}, {"line": "O 1s", "atom": "O3", "which_is": "surface O bonded to Si, and to C of the species", "atoms_like_it_with_itself": 1, "bond_lengths_ang": {"Si": [1.64], "species C": [1.37]}, "height_over_the_clean_face's_outermost_heavy_atom_ang": -1.8, "binding_energy_eV": {"r²SCAN": 538.79, "HSE06": 538.8, "PBEsol": 538.81}, "shifts": [{"from": "the substrate's own line", "eV": {"r²SCAN": 0.62, "HSE06": 0.64, "PBEsol": 0.63}, "initial-state_part_in_r²SCAN_eV": 0.67, "final-state_part_in_r²SCAN_eV": -0.05}], "in_r²SCAN": {"bader_charge_without_and_with_the_hole_e": [-1.41, -0.8], "correction_for_the_hole's_images_already_included_eV": 2.14}}, {"line": "Si 2p3/2", "atom": "Si4", "which_is": "surface Si bonded to 3 O, and to C of the species", "atoms_like_it_with_itself": 1, "bond_lengths_ang": {"O": [1.63, 1.63, 1.66], "species C": [1.93]}, "height_over_the_clean_face's_outermost_heavy_atom_ang": -1.3, "binding_energy_eV": {"r²SCAN": 108.81, "HSE06": 108.93, "PBEsol": 108.59}, "shifts": [{"from": "the substrate's own line", "eV": {"r²SCAN": 0.0, "HSE06": 0.08, "PBEsol": 0.02}, "initial-state_part_in_r²SCAN_eV": 0.15, "final-state_part_in_r²SCAN_eV": -0.15}], "in_r²SCAN": {"bader_charge_without_and_with_the_hole_e": [3.09, 2.92], "correction_for_the_hole's_images_already_included_eV": 2.15}}], "agreement_of_the_functionals": {"shifts_whose_sign_they_agree_on": 3, "shifts_whose_sign_they_disagree_on": 0, "other_shifts_within_0.1_eV_of_zero_in_one_or_more": 1, "their_mean_span": "0.08 eV, or 6% of the shifts' mean size"}, "clean_face's_top_atoms'_binding_energies_in_r²SCAN_eV": ["O bonded to H and Si, 0.3 Å deep: 538.64", "Si bonded to 4 O, 1.1 Å deep: 109.34", "O bonded to 2 Si, 1.6 Å deep: 537.91"], "structure": {"about": "In Å, with z along the outward normal. The atoms with lines are numbered, and the rest of the species and the slab's nearest atoms follow.", "cell_ang": [[12.048, 0.0, 0.0], [-0.184, 12.041, 0.0], [0.0, 0.0, 21.0]], "atoms": ["C1 0.00 0.00 0.00", "F2 -0.42 -0.77 1.04", "O3 0.28 -0.84 -1.05", "Si4 -1.31 1.27 -0.62", "F 1.16 0.60 0.42", "O -0.33 1.90 -1.77", "O -1.85 2.66 0.06", "Si 1.29 -1.01 -2.33", "O -2.69 0.36 -0.68", "O 0.37 -1.45 -3.59", "O 2.36 -2.18 -2.03", "O 2.09 0.35 -2.67", "Si -3.19 3.44 -0.47", "O -2.49 1.59 -3.26", "Si -4.30 0.70 -0.87", "Si -0.08 2.72 -3.14", "O -2.18 -1.01 -3.06", "O -4.38 2.26 -0.29", "O 1.79 -3.58 0.08", "Si -1.14 -1.94 -3.90", "Si 3.07 -3.00 -0.81", "O -3.43 3.74 -2.04"]}, "run_times": ["the ground state of a slab in VASP, in PBEsol and then r²SCAN and then HSE06, with its answer to a field (98 atoms): 768 s on 16 vCPUs (AMD EPYC).", "a core hole of a slab in VASP, in PBEsol and then r²SCAN and then HSE06, 4 runs (98 atoms): 355 to 699 s each on 16 vCPUs (AMD EPYC, Intel Xeon)."]}